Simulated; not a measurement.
{"formula": "Ca2P2O7·2H2O", "space_group": "P-1", "property": "dielectric response", "method": {"name": "r²SCAN perturbation theory, at 0 K", "program": "dft"}, "notes": ["Harmonic stretches of bonds to H lie several per cent above the real ones.", "Any group that turns in the real crystal, and would add to the static permittivity, is held here in one orientation.", "The indices and the reflectance, at normal incidence, hold well below the gap and above the vibrations, and the polarisability is by Clausius and Mossotti's relation. A single permittivity is a mean over directions, and the single index and the reflectance follow from the mean electronic permittivity. The principal indices are listed lowest first, and the birefringence is their spread.", "Tensors have x along a and y in the plane of a and b, and a Born tensor is that of the atom at its site's listed position, with a row for each direction of the field. An element's sites are numbered in the structure's order.", "The listed frequencies are harmonic, at Γ and transverse, with each degenerate set given once. Stability away from Γ wasn't calculated.", "The remaining notes are on the crystal's structure and ground state.", "The gap in r²SCAN is typically 20 to 30% too narrow, by our tests."], "structure": {"cell": {"a": 6.679, "b": 7.322, "c": 8.213, "alpha": 85.09, "beta": 77.26, "gamma": 72.56}, "sites": [["Ca", "2i", 0.1905, 0.2523, 0.0057], ["Ca", "2i", 0.2384, 0.6404, 0.2565], ["H", "2i", 0.1646, 0.2729, 0.5224], ["H", "2i", 0.1919, 0.0893, 0.6356], ["H", "2i", 0.1735, 0.0533, 0.3544], ["H", "2i", 0.3995, 0.9863, 0.2432], ["P", "2i", 0.2406, 0.5078, 0.6864], ["P", "2i", 0.3334, 0.7879, 0.8534], ["O", "2i", 0.0222, 0.5118, 0.7992], ["O", "2i", 0.101, 0.1673, 0.5615], ["O", "2i", 0.1588, 0.7605, -0.0008], ["O", "2i", 0.2483, 0.9996, 0.2444], ["O", "2i", 0.248, 0.4783, 0.5061], ["O", "2i", 0.2762, 0.7165, 0.6919], ["O", "2i", 0.3221, 0.9975, 0.8152], ["O", "2i", 0.4108, 0.3627, 0.7637], ["O", "2i", 0.4427, 0.3306, 0.1296]], "relaxed_in": "r²SCAN", "starting_structure": "a measured one from the Crystallography Open Database"}, "values": {"static_permittivity": 6.27, "electronic_permittivity": 2.5, "ionic_permittivity": 3.77, "refractive_index": 1.58, "principal_refractive_indices": [1.568, 1.577, 1.595], "birefringence": 0.027, "reflectance_below_the_gap": 0.05, "electronic_polarisability_Å3_per_formula_unit": 14.8, "static_permittivity_tensor": [[6.16, 0.49, 0.03], [0.49, 6.93, -0.05], [0.03, -0.05, 5.72]], "electronic_permittivity_tensor": [[2.52, 0.03, 0.01], [0.03, 2.47, 0.01], [0.01, 0.01, 2.49]], "born_charges_e": [{"site": "Ca1", "mean": 2.39, "tensor": [[2.49, 0.02, 0.02], [0, 2.35, 0.09], [-0.06, 0.05, 2.33]]}, {"site": "Ca2", "mean": 2.45, "tensor": [[2.55, -0.08, -0.04], [-0.13, 2.21, -0.04], [0.04, -0.22, 2.58]]}, {"site": "H1", "mean": 0.61, "tensor": [[0.56, 0.41, -0.09], [0.39, 0.91, -0.09], [0.02, 0.03, 0.36]]}, {"site": "H2", "mean": 0.57, "tensor": [[0.41, -0.13, 0.23], [-0.2, 0.6, -0.33], [0.24, -0.26, 0.7]]}, {"site": "H3", "mean": 0.59, "tensor": [[0.34, 0, -0.05], [-0.02, 0.5, 0.25], [-0.07, 0.27, 0.93]]}, {"site": "H4", "mean": 0.58, "tensor": [[0.98, -0.01, -0.19], [0.1, 0.46, -0.05], [-0.22, -0.03, 0.3]]}, {"site": "P1", "mean": 3.33, "tensor": [[3.41, 0.25, 0.07], [0.12, 3.04, 0.04], [0.2, 0.39, 3.55]]}, {"site": "P2", "mean": 3.35, "tensor": [[3.49, 0.11, 0.09], [0.36, 3.63, 0.25], [-0.15, -0.02, 2.93]]}, {"site": "O1", "mean": -1.69, "tensor": [[-2.08, 0, 0.51], [0.01, -1.3, -0.09], [0.39, -0.15, -1.69]]}, {"site": "O2", "mean": -1.16, "tensor": [[-0.91, -0.05, 0.09], [-0.05, -1.31, 0.03], [-0.08, -0.05, -1.28]]}, {"site": "O3", "mean": -1.65, "tensor": [[-1.86, -0.1, 0.37], [-0.1, -1.2, 0.09], [0.46, 0.18, -1.89]]}, {"site": "O4", "mean": -1.11, "tensor": [[-1.08, 0, 0.11], [-0.03, -1.15, -0.01], [0.2, -0.02, -1.11]]}, {"site": "O5", "mean": -1.64, "tensor": [[-1.26, -0.21, -0.25], [-0.21, -1.23, -0.04], [-0.27, 0.04, -2.44]]}, {"site": "O6", "mean": -1.68, "tensor": [[-1.54, -0.77, -0.54], [-0.74, -1.99, -0.53], [-0.5, -0.53, -1.52]]}, {"site": "O7", "mean": -1.7, "tensor": [[-1.43, -0.21, 0], [-0.21, -2.42, 0.16], [0.01, 0.12, -1.25]]}, {"site": "O8", "mean": -1.6, "tensor": [[-1.9, 0.31, -0.12], [0.36, -1.52, 0.35], [-0.08, 0.27, -1.39]]}, {"site": "O9", "mean": -1.63, "tensor": [[-2.17, 0.46, -0.2], [0.36, -1.59, -0.09], [-0.14, -0.06, -1.12]]}], "infrared_active_frequencies_cm-1": [128, 132, 146, 151, 162, 177, 186, 197, 204, 207, 222, 225, 243, 253, 261, 278, 284, 293, 341, 366, 383, 434, 497, 503, 527, 553, 564, 595, 602, 652, 734, 754, 802, 850, 894, 967, 984, 1028, 1080, 1120, 1125, 1183, 1665, 1691, 3291, 3408, 3441, 3482], "permittivity_that_each_adds": [0.15, 0.19, 0.16, 0.07, 0.4, 0.16, 0.12, 0.01, 0.14, 0.0, 0.19, 0.07, 0.15, 0.19, 0.27, 0.28, 0.02, 0.13, 0.06, 0.0, 0.03, 0.01, 0.07, 0.02, 0.07, 0.12, 0.07, 0.03, 0.0, 0.02, 0.03, 0.01, 0.06, 0.04, 0.1, 0.01, 0.01, 0.05, 0.07, 0.06, 0.03, 0.05, 0.01, 0.0, 0.01, 0.01, 0.01, 0.0], "other_optical_frequencies_cm-1": [89, 106, 116, 127, 129, 142, 154, 157, 169, 176, 192, 206, 209, 218, 222, 245, 261, 265, 271, 279, 296, 347, 366, 379, 433, 492, 513, 531, 554, 583, 600, 613, 633, 752, 765, 795, 869, 892, 964, 989, 1047, 1079, 1108, 1122, 1179, 1668, 1689, 3294, 3406, 3425, 3494], "highest_polar_longitudinal_frequency_cm-1": 3493}, "ground_state": {"method": "r²SCAN", "program": "dft", "energy_above_hull_meV_per_atom": 6, "magnetic_order": "none"}, "notes_on_the_results": {"notes": ["Of the 3.77 that the ions add to the mean permittivity, 0.40 comes from the vibration at 162 cm⁻¹ (kinetic energy 54% O, 33% Ca and 12% P). The lowest vibration that adds 0.1 or more is at 128 cm⁻¹ (70% O, 17% Ca and 11% P), and adds 0.15. The polar vibrations' mean frequency, weighted by what each adds and taken over inverse squares, is 215 cm⁻¹.", "The lowest optical vibration's kinetic energy is 52% O, 25% Ca and 22% P, and the highest one's 94% H.", "The structure's symmetry forbids piezoelectricity."], "on_the_method": {"known_error": "In our tests against measurements, in r²SCAN, electronic permittivities of main-group and closed-shell compounds were typically 4% too high (65 crystals), and static ones under 20 were 4% off (85, mostly measured at room temperature), but no tested crystal was molecular or hydrogen-bonded."}}, "run_times": {"this_property": ["r²SCAN DFPT Γ-point phonons, permittivity and Born charges with their ground state (34 atoms, 32 k-points, further k-points of its own for the field's response): 59 s on 16 vCPUs (AMD EPYC)."]}}